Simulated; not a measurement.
{"formula": "InHfF5", "space_group": "P2_1/c", "property": "electric field gradients and quadrupole couplings", "method": {"name": "r²SCAN", "program": "dft", "known_error": "In our tests on 74 crystals, 83 quadrupole couplings of various elements lay typically 10% from the measured ones, and within 25% four times in five, though small ones can be far off."}, "notes": ["The gradients are for atoms at rest. Vzz is the tensor's principal value of largest size. A coupling is the size of eQVzz/h, for the isotope's tabulated quadrupole moment Q (Stone, IAEA, INDC(NDS)-0833, 2021). A site's number counts its element's sites in the structure's order.", "Spin–orbit coupling is left out, which can move the gradients at and beside In and Hf. In our tests it moved some heavy elements' by next to nothing, and Bi's in Bi₂Se₃ by over half.", "The remaining notes are on the crystal's structure and ground state.", "The gap of a halide in r²SCAN is typically 25 to 35% too narrow, by our tests."], "caution": "Some of these results are doubtful; see the notes after them.", "structure": {"cell": {"a": 7.434, "b": 7.894, "c": 7.834, "beta": 114.32}, "sites": [["In", "4e", 0.0187, 0.0992, 0.2963], ["Hf", "4e", 0.4856, 0.6635, 0.6608], ["F", "4e", 0.1942, 0.7077, 0.5872], ["F", "4e", 0.2308, 0.2218, 0.6763], ["F", "4e", 0.3271, 0.0128, 0.9391], ["F", "4e", 0.4705, 0.7124, 0.9249], ["F", "4e", 0.4801, 0.5626, 0.2023]], "relaxed_in": "r²SCAN", "starting_structure": "a guess, made by putting other elements into another crystal's structure, and relaxing or resizing it with learned potentials"}, "values": {"sites": {"In": {"Vzz_1e21_V_per_m2": -1.94, "asymmetry": 0.51, "Vzz_axis": "at 15° to its shortest bond (to F)", "isotope": "115In", "quadrupole_coupling_size_MHz": 36.2, "highest_NQR_line_MHz": 5.9}, "Hf": {"Vzz_1e21_V_per_m2": -15.3, "asymmetry": 0.33, "isotope": "177Hf", "quadrupole_coupling_size_MHz": 1246, "highest_NQR_line_MHz": 264}, "F1": {"Vzz_1e21_V_per_m2": 4.85, "asymmetry": 0.37}, "F2": {"Vzz_1e21_V_per_m2": -5.18, "asymmetry": 0.89}, "F3": {"Vzz_1e21_V_per_m2": 5.76, "asymmetry": 0.89}, "F4": {"Vzz_1e21_V_per_m2": 10.2, "asymmetry": 0.38}, "F5": {"Vzz_1e21_V_per_m2": 10.1, "asymmetry": 0.36}}}, "ground_state": {"method": "r²SCAN", "program": "dft", "energy_above_hull_meV_per_atom": 7, "magnetic_order": "none"}, "notes_on_the_results": {"notes": ["By Löwdin's projections, In's p orbital along the axis of Vzz holds 0.21 electrons, and the two across it 0.19 each on average. These counts move charge from anions to cations, so they compare only between sites with like neighbours, and to about 0.03 electron. In our tests an imbalance of under 0.2 electron followed the gradient poorly.", "Where the asymmetry is near 1, Vzz's sign and axis say little."]}, "run_times": {"this_property": ["r²SCAN single point with electric field gradients (28 atoms, 90 k-points): 16 s on 16 vCPUs (AMD EPYC).", "r²SCAN single point (28 atoms, 90 k-points): 24 s on 16 vCPUs (AMD EPYC).", "Together these used 11 vCPU-minutes."]}}